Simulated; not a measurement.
{"formula": "WTe2", "space_group": "Pmn2_1", "property": "relaxed structure and ground state", "method": {"name": "RPBE", "program": "dft", "in_general": "The crystal is relaxed with density functional theory in a plane-wave PAW code, using RPBE, a GGA functional, with spin. DFT starts from a learned potential's guess (PET-MAD or PET-OMat) where that lies near the starting structure, and from the starting structure too where the guess goes far. A few collinear magnetic orders are tried wherever a moment survives, and the relaxation keeps the starting symmetry unless such an order lowers it. All this is at 0 K, for perfectly ordered crystals, without zero-point energy, spin–orbit coupling, a Hubbard U or long-range dispersion forces."}, "caution": "Some of these results are doubtful; see the notes after them.", "structure": {"cell": {"a": 3.537, "b": 6.363, "c": 19.254}, "sites": [["W", "2a", 0, 0.068, 0], ["W", "2a", 0, 0.5766, 0.4889], ["Te", "2a", 0, 0.1812, 0.4179], ["Te", "2a", 0, 0.3255, 0.8855], ["Te", "2a", 0, 0.6726, 0.071], ["Te", "2a", 0, 0.8341, 0.6034]], "relaxed_in": "RPBE", "starting_structure": "a calculated one from the Materials Project", "before_relaxation": {"space_group": "Pmn2_1", "cell": {"a": 3.519, "b": 6.302, "c": 15.006}, "sites": [["W", "2a", 0, 0.044, 0], ["W", "2a", 0, 0.6004, 0.4856], ["Te", "2a", 0, 0.2042, 0.3955], ["Te", "2a", 0, 0.3027, 0.8545], ["Te", "2a", 0, 0.648, 0.0901], ["Te", "2a", 0, 0.8577, 0.6312]]}}, "values": {"volume_Å3_per_atom": 36.11, "density_g_per_cm3": 6.73, "formation_energy_eV_per_atom": -0.092, "band_gap_eV": 0.0, "magnetic_order": "none"}, "notes_on_the_results": {"notes": ["Relaxed WTe₂: space group Pmn2_1, 12 atoms in the primitive cell, 36.11 Å³ per atom, 6.73 g/cm³", "Neighbours: W1 has 6 Te at 2.73 to 2.86 Å and 4 W (2 at 2.88 and 2 at 3.54 Å) [WTe₆ octahedron, angles 77 to 117°]. W2 has 6 Te at 2.73 to 2.86 Å and 4 W (2 at 2.88 and 2 at 3.54 Å) [WTe₆ octahedron, angles 77 to 117°]. Te1 has 3 W (2 at 2.85 and 1 at 2.86 Å). Te2 has 3 W (2 at 2.73 and 1 at 2.75 Å). Te3 has 3 W (2 at 2.85 and 1 at 2.86 Å). Te4 has 3 W (2 at 2.73 and 1 at 2.75 Å).", "The strongest bonds, judged by their lengths, form layers, and the shortest contact between those is Te–Te at 6.27 Å.", "DFT ends in this structure from a learned potential's guess, which lay near the starting structure.", "Formation energy: −0.092 eV per atom, from bcc W (space group Im-3m) and trigonal Te (space group P3_121).", "Magnetism: no moments. No lower state came from starting with parallel spins.", "Band gap (RPBE): none, as the valence and conduction bands overlap, by at least 0.05 eV. The density of states at the Fermi level, averaged over about 0.1 eV, is 0.14 per eV per atom."], "on_the_method": {"caveats": ["Its layers, chains or molecules are all but unbound in this functional, so its volume probably depends on where the relaxation stopped."]}}, "run_times": {"this_calculation": ["RPBE single point, 4 runs (12 atoms): from 15 s (80 k-points, light settings) to 31 s (80 k-points, spin-polarised, light settings) on 4 vCPUs (AMD EPYC), summing to 92 s.", "RPBE relaxation, 4 runs (12 atoms): from 15 s (90 k-points, 2 steps) to 51 s (120 k-points, 12 steps) on 16 vCPUs, summing to 2.3 min.", "RPBE single point with band energies (12 atoms, 120 k-points, bands at 138 k-points): 56 s on 16 vCPUs (Intel Xeon).", "RPBE single point with band energies, 2 runs (12 atoms, 120 k-points): 25 s (bands at 11 k-points) and 32 s (bands at 7 k-points) on 4 vCPUs (AMD EPYC).", "Together these used 61 vCPU-minutes."]}}